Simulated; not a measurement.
{"formula": "Ag2MgSnS4", "space_group": "I-4", "property": "point defect", "of": {"defect": "Ag vacancy", "site": ["Ag", "2c", 0, 0.5, 0.25]}, "method": {"name": "DD-RSH-CAM supercell at one k-point, with the atoms held where r²SCAN left them after a search in PBEsol, and corrected for its size", "program": "VASP 6.6.1, with our DFT code for the band gap and the permittivities, and pydefect 0.10.1 for the correction", "known_error": "This sort of defect wasn't checked systematically, but donors' levels deeper than 0.1 eV were 0.4 eV from measured ones on average, and anion vacancies' 0.2 eV."}, "notes": ["VASP then ran DD-RSH-CAM on three of the defect's structures and on the perfect cell, with the atoms held. Those are the states that were stable in r²SCAN or might become so, and the hybrid hasn't tested any other charge. The valence-band top is the perfect cell's highest level, moved by r²SCAN's step from its k-point to the true top, and the gap of 2.5 eV is DD-RSH-CAM's by our DFT code. These values leave out spin–orbit coupling, which hardly changes the ground state's gap. DD-RSH-CAM's share of exact exchange falls from 100% at short range to 17% at long range, which is the inverse of the crystal's electronic permittivity, and is half way between at 0.4 Å.", "Only the nearest neighbours are listed, so longer bonds may be left out.", "The remaining notes are on the crystal's structure and ground state.", "r²SCAN puts Cu's and Ag's filled d levels too high, so such a compound's gap is typically 0.6 to 1.1 eV too narrow, and can close."], "caution": "Some of these results are doubtful; see the notes after them.", "structure": {"cell": {"a": 5.84, "c": 11.214}, "sites": [["Ag", "2a", 0, 0, 0], ["Ag", "2c", 0, 0.5, 0.25], ["Mg", "2b", 0, 0, 0.5], ["Sn", "2d", 0, 0.5, 0.75], ["S", "8g", 0.2306, 0.254, 0.6254]], "relaxed_in": "r²SCAN", "starting_structure": "a calculated one from the Alexandria database"}, "values": {"host_band_gap_eV": 2.54, "stable_charges": [1, -1], "further_charges_may_be_stable": true, "transition_levels": [{"charges": "+1/-1", "above_valence_band_eV": 0.55, "below_conduction_band_eV": 2.0}]}, "ground_state": {"method": "r²SCAN", "program": "our DFT code", "energy_above_hull_meV_per_atom": 5, "magnetic_order": "none"}, "notes_on_the_results": {"notes": ["Charges from +1 to −1 were calculated, in a supercell of 48 atoms whose images lie 10.8 Å apart. There, at one mean-value k-point, away from Γ, VASP relaxed nine defect structures with PBEsol, and then, with r²SCAN, the best at each charge that the defect held. A relaxation stops, often at its first step in the second functional, once it is predicted to gain under 4 meV more in the first or 8 meV in the second, and that gain is counted. One that runs out of steps may have up to 50 meV left. The size correction (after Kumagai and Oba) uses a static permittivity of 8.4. Of two sites it is on the one that is lowest at a charge of −1, by 0.05 eV in PBEsol. Its other charges were started only there, and on another site its levels may differ.", "As the Fermi level rises through the gap, the defect's charge goes from +1 to −1. (+1/−1) lies 0.55 eV above the valence-band top and 2.00 eV below the conduction-band bottom. It takes more than one electron at once (negative U), and there the charge 0 lies 0.25 eV higher.", "Counting from the valence-band top, the study from r²SCAN's energies, in HSE06's gap of 1.9 eV, has (0/−1) at 0.20 eV. That puts (0/−1) 1.73 eV below HSE06's conduction-band bottom. That study's energy at a charge of 0 isn't plain r²SCAN's, whose self-interaction tends to spread a carrier. The trapped hole's energy is taken from its orbital, as calculated in the same structure without that carrier.", "At a charge of −1, its 4 nearest S (at first 2.57 Å away) move about 0.1 Å inwards. At a charge of +1, one S atom nearby moves 1.2 Å, and then has 1 S at 2.09 Å, while one other S atom moves 0.9 Å.", "No starting structure put a second hole into the first one's distortion, so a state with two may lie lower than any here, which would deepen its level or add one."]}, "run_times": {"this_property": ["Our DFT code, r²SCAN DFPT permittivity and Born charges with their ground state (8 atoms, 128 k-points, further k-points of its own for the field's response): 29 s on 16 vCPUs (AMD EPYC).", "Our DFT code, RPA@r²SCAN dielectric matrix at one q-point with its ground state (8 atoms, 4 k-points, 798 empty bands, 150 eV screening cutoff): 14 s on 16 vCPUs (AMD EPYC).", "Our DFT code, DD-RSH-CAM single point (8 atoms, 75 k-points): 47 s on 16 vCPUs (AMD EPYC).", "Our DFT code, r²SCAN single point (8 atoms, 4×4×4 k-mesh): 9 s on 4 vCPUs (Intel Xeon).", "Our DFT code, HSE06 single point (8 atoms, 75 k-points): 37 s on 16 vCPUs (AMD EPYC).", "Our DFT code, r²SCAN single point with band energies (8 atoms, 5×5×5 k-mesh, bands at 4 k-points): 8 s on 4 vCPUs (AMD EPYC).", "Our DFT code, r²SCAN DFPT Γ-point phonons, permittivity and Born charges with their ground state (8 atoms, 128 k-points, further k-points of its own for the field's response): 54 s on 16 vCPUs (AMD EPYC).", "pydefect, finite-size charge corrections, 16 runs: 2 to 4 s each on 4 vCPUs, summing to 43 s.", "Its runs, timed or not, include those on the perfect crystal, and the semilocal search for the defect's structures."]}}